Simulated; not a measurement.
{"molecule": "Ru(C2Me2)(CO)4", "what": "How (2-butyne)tetracarbonylruthenium ionises, takes up an electron and breaks into ions, in the gas", "formula": "C8H6O4Ru", "ligands": {"C2Me2": "2-butyne", "CO": "carbonyl"}, "about": "Each species is calculated as one molecule in vacuum, in its lowest form found. Molecules are chosen to fill series, and some have never been made.", "series": ["The ions of M(C2Me2)(CO)4, in the gas", "The ions of Ru(CO)4L (L neutral), in the gas", "Ions by the loss of C2Me2 from M(C2Me2)(CO)4, in the gas", "Ions by the loss of L from Ru(CO)4L (L neutral), in the gas", "Ions by the loss of CO from M(C2Me2)(CO)4, in the gas", "Ions by the loss of CO from Ru(CO)4L (L neutral), in the gas"], "method": {"program": "PySCF 2.15.1, with density fitting. Our own code converges most of its orbitals, by direct minimisation, moves the atoms, and does some of its sums in a faster order.", "structures": "Relaxed in ωB97X-D3(BJ) and def2-TZVP (def2-SVP on C and H past 12 atoms), with core potentials beyond Kr, and with diffuse s and p functions for an anion. Differences of its forces gave the harmonic vibrations. Hirshfeld's charges and spins rest on spherical, spin-restricted Hartree–Fock atoms in their ground configurations, with fractional fillings.", "search": "A neutral's shapes, conformers and spins were searched with the learned potential OrbMol-v2, and then with DFT. Each ion was relaxed in its likely spins, first in def2-SVP, from the neutral's structure, from forms that the potential proposed and, with up to 8 atoms, from stretched and bent ones. It's the lowest form that any start reached, even if its bonds changed. Other isomers weren't searched for, and may lie lower.", "energies": "Differences of single points on those structures, with all electrons and scalar relativity (X2C), in x2c-TZVPPall with diffuse s, p and d functions (on H, x2c-TZVPall with a diffuse s). Each electronic state is the lowest found in ωB97X-D3(BJ), and the other methods start from it. Open shells are unrestricted, and so is a singlet where that was found to lower it. The main method is ωB97M-V, whose VV10 term is added after convergence, and B2GP-PLYP is a double hybrid. Each species has the spin that is lowest in ωB97M-V, unless all three other functionals put another lower. PBE0, and r²SCAN more so, tend to spread a hole or an extra electron too widely, which makes such ions too stable. An anion counts only if it holds its electron, in ωB97M-V and at its own structure, since the energy of one that doesn't depends on the basis.", "shared_terms": "Every method's value includes the same spin–orbit shift, from two-component X2C with Boettger's screening, in a split-valence basis, with 30% exact and 70% non-collinear Slater exchange, whose spin part is scaled where a transition metal's spin would otherwise change. In tests that scaling itself lowered a state by up to 0.14 eV (2% of an ionisation energy), and which states had it isn't recorded. The shift can also miss much of a degenerate level's lowering, which matters most in small radicals of heavy metals. Adiabatic values and thresholds are for 0 K, with the same unscaled zero-point energies. Vertical ones have none. An affinity is positive where the anion lies below the neutral.", "neutrals_whose_search_was_refined_in_PBE0-D3(BJ)_in_dft": ["Ru(C2Me2)(CO)4", "Ru(CO)4", "MeC≡CMe", "Ru(C2Me2)(CO)3", "CO"]}, "checks_against_measurements": ["On 24 measured vertical ionisation energies of transition metals' compounds (d⁰ and d¹⁰ halides and oxides, metallocenes and two carbonyls), ωB97M-V is off by a mean of 0.22 eV (2.3%), which passes the limit of 5% that was set beforehand, as do its trends. It had no case like this one, so this counts as unchecked.", "On 23 measured adiabatic ionisation energies of transition metals' compounds (small oxides, carbonyls, Cp compounds and three monofluorides), ωB97M-V is off by a mean of 0.22 eV (2.9%), which passes the limit of 5% that was set beforehand, as do its trends. It had no case like this one, so this counts as unchecked.", "On 36 measured adiabatic electron affinities of transition metals' compounds (mostly oxides and carbonyls, with only two halides), ωB97M-V is off by a mean of 0.20 eV (9.8%), which passes the limit of 12% that was set beforehand, as do its trends. It had no case like this one, so this counts as unchecked.", "On 14 measured vertical detachment energies (two thirds of them of metal halides' closed-shell anions), ωB97M-V is off by a mean of 0.13 eV (2.7%), but that is too few to judge. It gave no value for 1 more. Its mean signed error is -2.0%, and its largest is 0.22 eV. Its differences between related molecules are 17% off, and 5 of the 5 that are clearly not zero have the right sign. The other methods' mean errors are PBE0-D3(BJ) 11.1% on 14, r²SCAN-D4 15.0% on 14, B2GP-PLYP-D3(BJ) 5.4% on 14, CCSD(T) 1.2% on 14.", "On 16 measured thresholds of dissociative ionisation (of halomethanes, three hydrides and three carbonyls), ωB97M-V is off by a mean of 0.25 eV (2.1%), which passes the limit of 3% that was set beforehand, as do its trends. It had no case like this one, so this counts as unchecked.", "Vertical affinities and the other thresholds have no check of their own."], "check_of_the_search": "120 of these molecules, of up to 25 atoms, were drawn at random and calculated again from other starts, with twice the search. Of 63 main-group ones, 59 kept their ionisation energies and adiabatic affinity within 0.05 eV (about 0.5% of an ionisation energy), and in 1 a value changed by over 0.2 eV or only one search found the ion. Of 57 with a transition metal, 54 kept their ionisation energies and adiabatic affinity within 0.05 eV (about 0.5% of an ionisation energy), and in none a value changed by over 0.2 eV or only one search found the ion.", "check_in_a_second_code": "Psi4 1.11 repeated ωB97M-V's single points for 56 small molecules drawn at random, from its own first guess and with no search for the electronic state. Of 99 adiabatic ionisation energies and affinities, 88 agree within 0.02 eV (about 0.2% of an ionisation energy, or 1% of an affinity), and 9 differ by over 0.1 eV. In 8 of those Psi4's total energies are the higher, as they would be if it stopped in a higher state. The median difference is 0.3 meV. ", "doubts": ["Some of these results are doubtful; see the notes after them."], "ionisation": {"vertical_ionisation_energy": {"eV": {"ωB97M-V": 7.98, "PBE0-D3(BJ)": 8.07, "r²SCAN-D4": 8.08, "B2GP-PLYP-D3(BJ)": 8.28}, "agreement": "They agree on its sign, and span 0.30 eV (4% of ωB97M-V's).", "of_which_eV": {"spin–orbit": -0.01}}, "adiabatic_ionisation_energy": {"eV": {"ωB97M-V": 6.99, "PBE0-D3(BJ)": 7.15, "r²SCAN-D4": 7.25, "B2GP-PLYP-D3(BJ)": 7.37}, "agreement": "They agree on its sign, and span 0.38 eV (5% of ωB97M-V's).", "of_which_eV": {"zero-point": 0.03, "spin–orbit": 0.0}}, "the_ion's_relaxation_from_the_neutral's_structure_in_ωB97M-V_eV": -1.04, "the_orbital_that_is_emptied_in_ωB97M-V": {"percent_on": {"C 2p": 38, "Ru 4d": 38, "C 2s": 11, "O 2p": 7}, "rms_radius_Å": 1.9, "without_that_electron_it_is_a": "doublet"}}, "attachment": {"adiabatic_electron_affinity": {"the_ion_is": "loosely held pieces", "eV": {"ωB97M-V": 0.71, "PBE0-D3(BJ)": 0.93, "r²SCAN-D4": 1.13, "B2GP-PLYP-D3(BJ)": 0.99}, "agreement": "They agree on its sign, and span 0.42 eV (59% of ωB97M-V's).", "of_which_eV": {"zero-point": 0.09, "spin–orbit": 0.0}}, "anion's_vertical_detachment_energy": {"the_ion_is": "loosely held pieces", "eV": {"ωB97M-V": 2.35, "PBE0-D3(BJ)": 2.5, "r²SCAN-D4": 2.6, "B2GP-PLYP-D3(BJ)": 2.57}, "agreement": "They agree on its sign, and span 0.25 eV (11% of ωB97M-V's).", "of_which_eV": {"spin–orbit": 0.0}}, "the_extra_electron's_orbital_in_the_relaxed_anion_in_ωB97M-V": {"percent_on": {"C 2p": 42, "Ru 4d": 20, "O 2p": 19, "C 2s": 9, "beyond the free atoms' filled and partly filled shells": 7}, "rms_radius_Å": 2.1, "without_that_electron_it_is_a": "singlet"}, "notes": ["At the neutral's structure, Ru(C2Me2)(CO)4⁻ isn't bound in these calculations, so no vertical affinity is given.", "Ru(C2Me2)(CO)4⁻ has 2 stretched or broken Ru–C bonds (4.36, 4.70 Å). Without the long bonds, its pieces are C4O4Ru (Hirshfeld charge -0.94) and C4H6 (Hirshfeld charge -0.06).", "A spectrum is unlikely to show the adiabatic value, since that form is so unlike the neutral, and a barrier may lie between them.", "In the search's def2-SVP, the lowest form with the neutral's bonds is a doublet 0.4 eV higher, which may not be a minimum."]}, "breaking": {"a_threshold_is": "The least energy that an electron has to bring, for two parts at rest in their lowest forms. An ion can appear later than that, since no barrier or rate of breaking is calculated, and attachment happens only at the molecule's resonances, which aren't calculated either. A negative threshold means that the step gives out energy. To break a bond into neutrals or an ion pair, an electron usually has to excite the molecule first, which can take several eV more than the energy given. Only the breaks that are listed were calculated, and another, such as one within a ligand or the loss of H2 or HX, may need less.", "breaks": [{"parts": [{"species": "Ru(CO)4", "name": "tetracarbonylruthenium", "spins": {"Ru(CO)4": "singlet", "Ru(CO)4⁺": "doublet", "Ru(CO)4⁻": "doublet"}, "in_ωB97M-V_eV": {"adiabatic ionisation energy": 7.14, "adiabatic electron affinity": 1.7}}, {"species": "MeC≡CMe", "name": "2-butyne", "spins": {"MeC≡CMe": "singlet", "MeC≡CMe⁺": "doublet"}, "in_ωB97M-V_eV": {"adiabatic ionisation energy": 9.22}, "notes": ["No form of MeC≡CMe⁻ was found that holds its electron and lies less than 1 eV above MeC≡CMe, in ωB97X-D3(BJ) and without zero-point energy."]}], "thresholds": [{"bond dissociation energy at 0 K": "Ru(C2Me2)(CO)4 → Ru(CO)4 + MeC≡CMe", "eV": {"ωB97M-V": 1.09, "PBE0-D3(BJ)": 1.11, "r²SCAN-D4": 1.13, "B2GP-PLYP-D3(BJ)": 1.13}, "agreement": "They agree on its sign, and span 0.04 eV (4% of ωB97M-V's).", "of_which_eV": {"zero-point": -0.07, "spin–orbit": 0.0}}, {"dissociative ionisation": "e⁻ + Ru(C2Me2)(CO)4 → Ru(CO)4⁺ + MeC≡CMe + 2 e⁻", "eV": {"ωB97M-V": 8.23, "PBE0-D3(BJ)": 8.58, "r²SCAN-D4": 8.84, "B2GP-PLYP-D3(BJ)": 8.91}, "agreement": "They agree on its sign, and span 0.68 eV (8% of ωB97M-V's).", "of_which_eV": {"zero-point": -0.05, "spin–orbit": 0.0}, "dissociation_energy_of_Ru(C2Me2)(CO)4⁺_into_these_in_ωB97M-V_eV": 1.24}, {"dissociative ionisation": "e⁻ + Ru(C2Me2)(CO)4 → Ru(CO)4 + MeC≡CMe⁺ + 2 e⁻", "eV": {"ωB97M-V": 10.32, "PBE0-D3(BJ)": 10.22, "r²SCAN-D4": 10.11, "B2GP-PLYP-D3(BJ)": 10.48}, "agreement": "They agree on its sign, and span 0.37 eV (4% of ωB97M-V's).", "of_which_eV": {"zero-point": -0.17, "spin–orbit": 0.0}, "dissociation_energy_of_Ru(C2Me2)(CO)4⁺_into_these_in_ωB97M-V_eV": 3.33}, {"dissociative attachment": "e⁻ + Ru(C2Me2)(CO)4 → Ru(CO)4⁻ + MeC≡CMe", "eV": {"ωB97M-V": -0.6, "PBE0-D3(BJ)": -0.82, "r²SCAN-D4": -1.0, "B2GP-PLYP-D3(BJ)": -0.84}, "agreement": "They agree on its sign, and span 0.40 eV (67% of ωB97M-V's).", "of_which_eV": {"zero-point": -0.1, "spin–orbit": 0.0}, "dissociation_energy_of_Ru(C2Me2)(CO)4⁻_into_these_in_ωB97M-V_eV": 0.1}, {"ion pair": "e⁻ + Ru(C2Me2)(CO)4 → Ru(CO)4⁻ + MeC≡CMe⁺ + e⁻", "eV": {"ωB97M-V": 8.62, "PBE0-D3(BJ)": 8.3, "r²SCAN-D4": 7.99, "B2GP-PLYP-D3(BJ)": 8.52}, "agreement": "They agree on its sign, and span 0.63 eV (7% of ωB97M-V's).", "of_which_eV": {"zero-point": -0.21, "spin–orbit": 0.0}}]}, {"parts": [{"species": "Ru(C2Me2)(CO)3", "name": "(2-butyne)tricarbonylruthenium", "spins": {"Ru(C2Me2)(CO)3": "singlet", "Ru(C2Me2)(CO)3⁺": "doublet", "Ru(C2Me2)(CO)3⁻": "doublet"}, "in_ωB97M-V_eV": {"adiabatic ionisation energy": 7.04, "adiabatic electron affinity": 1.14}}, {"species": "CO", "name": "carbon monoxide", "spins": {"CO": "singlet", "CO⁺": "doublet"}, "in_ωB97M-V_eV": {"adiabatic ionisation energy": 14.21}, "notes": ["No form of CO⁻ was found that holds its electron and lies less than 1 eV above CO, in ωB97X-D3(BJ) and without zero-point energy."]}], "thresholds": [{"bond dissociation energy at 0 K": "Ru(C2Me2)(CO)4 → Ru(C2Me2)(CO)3 + CO", "eV": {"ωB97M-V": 0.87, "PBE0-D3(BJ)": 0.93, "r²SCAN-D4": 0.95, "B2GP-PLYP-D3(BJ)": 0.92}, "agreement": "They agree on its sign, and span 0.08 eV (9% of ωB97M-V's).", "of_which_eV": {"zero-point": -0.09, "spin–orbit": 0.0}}, {"dissociative ionisation": "e⁻ + Ru(C2Me2)(CO)4 → Ru(C2Me2)(CO)3⁺ + CO + 2 e⁻", "eV": {"ωB97M-V": 7.91, "PBE0-D3(BJ)": 8.3, "r²SCAN-D4": 8.53, "B2GP-PLYP-D3(BJ)": 8.58}, "agreement": "They agree on its sign, and span 0.67 eV (8% of ωB97M-V's).", "of_which_eV": {"zero-point": -0.11, "spin–orbit": 0.0}, "dissociation_energy_of_Ru(C2Me2)(CO)4⁺_into_these_in_ωB97M-V_eV": 0.92}, {"dissociative ionisation": "e⁻ + Ru(C2Me2)(CO)4 → Ru(C2Me2)(CO)3 + CO⁺ + 2 e⁻", "eV": {"ωB97M-V": 15.08, "PBE0-D3(BJ)": 14.9, "r²SCAN-D4": 14.78, "B2GP-PLYP-D3(BJ)": 14.95}, "agreement": "They agree on its sign, and span 0.30 eV (2% of ωB97M-V's).", "of_which_eV": {"zero-point": -0.09, "spin–orbit": 0.0}, "dissociation_energy_of_Ru(C2Me2)(CO)4⁺_into_these_in_ωB97M-V_eV": 8.09}, {"dissociative attachment": "e⁻ + Ru(C2Me2)(CO)4 → Ru(C2Me2)(CO)3⁻ + CO", "eV": {"ωB97M-V": -0.27, "PBE0-D3(BJ)": -0.34, "r²SCAN-D4": -0.44, "B2GP-PLYP-D3(BJ)": -0.43}, "agreement": "They agree on its sign, and span 0.17 eV (63% of ωB97M-V's).", "of_which_eV": {"zero-point": -0.16, "spin–orbit": 0.0}, "dissociation_energy_of_Ru(C2Me2)(CO)4⁻_into_these_in_ωB97M-V_eV": 0.43}, {"ion pair": "e⁻ + Ru(C2Me2)(CO)4 → Ru(C2Me2)(CO)3⁻ + CO⁺ + e⁻", "eV": {"ωB97M-V": 13.94, "PBE0-D3(BJ)": 13.64, "r²SCAN-D4": 13.4, "B2GP-PLYP-D3(BJ)": 13.6}, "agreement": "They agree on its sign, and span 0.54 eV (4% of ωB97M-V's).", "of_which_eV": {"zero-point": -0.15, "spin–orbit": 0.0}}]}], "notes": ["In ωB97M-V the lowest dissociative ionisation here is e⁻ + Ru(C2Me2)(CO)4 → Ru(C2Me2)(CO)3⁺ + CO + 2 e⁻, at 7.91 eV. It's the lowest in the other methods too.", "In ωB97M-V the lowest dissociative attachment here is e⁻ + Ru(C2Me2)(CO)4 → Ru(CO)4⁻ + MeC≡CMe, at -0.60 eV. It's the lowest in the other methods too."]}, "structures": [{"species": "Ru(C2Me2)(CO)4", "spin": "singlet", "in_ωB97X-D3(BJ)": {"parts": [{"part": "Ru", "count": 1, "Hirshfeld_charge_e": 0.23}, {"part": "C2Me2", "count": 1, "distances_Å": {"Ru–C": [2.177, 2.177]}, "Hirshfeld_charge_e": -0.11}, {"part": "CO", "count": 2, "distances_Å": {"Ru–C": 1.939}, "Hirshfeld_charge_e": -0.07}, {"part": "CO", "count": 2, "distances_Å": {"Ru–C": 1.948}, "Hirshfeld_charge_e": 0.01}], "angles_degrees": {"C–Ru–C": [93, 106, 170], "C–Ru–C2Me2": [85, 127]}, "zero_point_energy_eV": 3.278, "atoms_Å": "Ru 0.000 0.000 0.000; C 0.859 -2.327 2.327; C 0.096 -1.150 1.846; C -0.765 -0.233 2.025; C -1.759 0.466 2.875; H 0.582 -2.582 3.364; H 0.668 -3.204 1.689; H 1.942 -2.131 2.293; H -2.754 0.450 2.405; H -1.482 1.523 3.011; H -1.833 -0.007 3.868; C 1.238 -0.727 -1.303; O 1.970 -1.161 -2.065; C -1.418 -1.238 -0.500; O -2.251 -1.978 -0.727; C 1.362 1.123 0.823; O 2.143 1.752 1.360; C -0.859 1.501 -0.876; O -1.370 2.386 -1.388"}}, {"species": "Ru(C2Me2)(CO)4⁺", "spin": "doublet", "⟨S²⟩_in_ωB97M-V": 0.75, "starts_relaxed": {"by the learned potential": 28, "by DFT": 3}, "in_ωB97X-D3(BJ)": {"parts": [{"part": "Ru", "count": 1, "Hirshfeld_charge_e": 0.32, "Hirshfeld_spin": 0.64}, {"part": "C2Me2", "count": 1, "distances_Å": {"Ru–C": [2.408, 2.459]}, "Hirshfeld_charge_e": 0.28, "Hirshfeld_spin": 0.09}, {"part": "CO", "count": 1, "distances_Å": {"Ru–C": 1.97}, "Hirshfeld_charge_e": 0.08, "Hirshfeld_spin": 0.06}, {"part": "CO", "count": 2, "distances_Å": {"Ru–C": 1.987}, "Hirshfeld_charge_e": 0.12, "Hirshfeld_spin": 0.07}, {"part": "CO", "count": 1, "distances_Å": {"Ru–C": 1.936}, "Hirshfeld_charge_e": 0.08, "Hirshfeld_spin": 0.08}], "angles_degrees": {"C–Ru–C": [91, 94, 96, 171], "C–Ru–C2Me2": [87, 101, 163]}, "zero_point_energy_eV": 3.312, "atoms_Å": "Ru 0.000 0.000 0.000; C -1.239 0.255 3.058; C -0.388 -0.665 2.282; C 0.335 -1.571 1.861; C 1.153 -2.785 1.695; H -1.371 -0.162 4.069; H -0.773 1.247 3.151; H -2.230 0.372 2.597; H 2.195 -2.536 1.445; H 0.745 -3.440 0.912; H 1.149 -3.340 2.646; C 1.206 -1.157 -1.043; O 1.894 -1.804 -1.665; C -1.633 -1.031 -0.468; O -2.547 -1.646 -0.710; C 1.467 1.124 0.728; O 2.307 1.734 1.169; C -0.329 1.266 -1.427; O -0.502 1.987 -2.281"}}, {"species": "Ru(C2Me2)(CO)4⁻", "spin": "doublet", "⟨S²⟩_in_ωB97M-V": 0.76, "starts_relaxed": {"by the learned potential": 23, "by DFT": 4}, "in_ωB97X-D3(BJ)": {"parts": [{"part": "Ru", "count": 1, "Hirshfeld_charge_e": 0.07, "Hirshfeld_spin": 0.34}, {"part": "C2Me2", "count": 1, "distances_Å": {"Ru–C": [4.357, 4.698]}, "Hirshfeld_charge_e": -0.06, "Hirshfeld_spin": 0.01}, {"part": "CO", "count": 2, "distances_Å": {"Ru–C": 1.92}, "Hirshfeld_charge_e": -0.26, "Hirshfeld_spin": 0.24}, {"part": "CO", "count": 1, "distances_Å": {"Ru–C": 1.883}, "Hirshfeld_charge_e": -0.23, "Hirshfeld_spin": 0.09}, {"part": "CO", "count": 1, "distances_Å": {"Ru–C": 1.883}, "Hirshfeld_charge_e": -0.27, "Hirshfeld_spin": 0.09}], "angles_degrees": {"C–Ru–C": [97, 98, 99, 118, 148], "C–Ru–C2Me2": [56, 66, 78, 144]}, "zero_point_energy_eV": 3.188, "atoms_Å": "Ru 0.000 0.000 0.000; C -1.111 -3.632 3.841; C -1.264 -2.178 3.966; C -1.370 -0.973 4.020; C -1.480 0.490 4.046; H -1.303 -4.142 4.799; H -1.808 -4.031 3.088; H -0.093 -3.882 3.505; H -2.281 0.826 3.370; H -0.542 0.950 3.702; H -1.701 0.855 5.062; C 1.366 -0.103 -1.345; O 2.203 -0.174 -2.147; C -0.039 -1.827 0.453; O 0.010 -2.923 0.837; C 0.845 1.199 1.180; O 1.383 1.820 2.005; C -1.818 0.406 0.445; O -2.916 0.649 0.740"}}], "notes_on_the_results": {"doubts": ["ωB97M-V lies 0.39 eV outside the other functionals' range for e⁻ + Ru(C2Me2)(CO)4 → Ru(C2Me2)(CO)3⁺ + CO + 2 e⁻ (and over 0.3 eV for 2 more thresholds), so the main value is unsure. In smaller compounds of transition metals where it did so, CCSD(T) usually lay towards the others."]}, "run_times": ["ωB97X-D3(BJ) relaxations of a neutral species, with its vibrations, and its single points in four functionals and with spin–orbit coupling, and its ions at that structure, its Hartree–Fock orbitals and its dipole in small fields, in PySCF, 2 runs (17 to 19 atoms): 1,047 to 1,610 s each on 16 vCPUs (AMD EPYC).", "search over the ions' shapes, conformers and spins, with the learned potential OrbMol-v2, 4 runs (9 to 19 atoms): 23 to 161 s each on 4 vCPUs (AMD EPYC, Intel Xeon).", "ωB97X-D3(BJ) relaxations of a cation, with its vibrations, and its single points in four functionals and with spin–orbit coupling, in PySCF, 2 runs (17 to 19 atoms): 1,778 to 2,169 s each on 16 vCPUs (AMD EPYC, Intel Xeon).", "ωB97X-D3(BJ) relaxations of an anion, with its vibrations, and its single points in four functionals and with spin–orbit coupling, in PySCF, 2 runs (17 to 19 atoms): 887 to 3,058 s each on 16 vCPUs (AMD EPYC).", "ωB97X-D3(BJ) relaxations of a neutral species, with its vibrations, and its single points in four functionals and with spin–orbit coupling, and its ions at that structure, its Hartree–Fock orbitals and its dipole in small fields, in PySCF (9 atoms): 1,235 s on 8 vCPUs (AMD EPYC).", "ωB97X-D3(BJ) relaxations of a cation, with its vibrations, and its single points in four functionals and with spin–orbit coupling, in PySCF (9 atoms): 1,551 s on 8 vCPUs (AMD EPYC).", "ωB97X-D3(BJ) relaxations of an anion, with its vibrations, and its single points in four functionals and with spin–orbit coupling, in PySCF (9 atoms): 1,226 s on 8 vCPUs (AMD EPYC).", "ωB97X-D3(BJ) relaxations of a neutral species, with its vibrations, and its single points in four functionals and with spin–orbit coupling, and its ions at that structure, its Hartree–Fock orbitals and its dipole in small fields, in PySCF, 2 runs (2 to 10 atoms): 21 to 196 s each on 4 vCPUs (AMD EPYC).", "ωB97X-D3(BJ) relaxations of a cation, with its vibrations, and its single points in four functionals and with spin–orbit coupling, in PySCF, 2 runs (2 to 10 atoms): 26 to 349 s each on 4 vCPUs (AMD EPYC).", "ωB97X-D3(BJ) relaxations of an anion, in PySCF, 2 runs (2 to 10 atoms): 14 to 78 s each on 4 vCPUs (AMD EPYC)."]}